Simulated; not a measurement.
{"material": "amorphous SiO₂/largely crystalline HfO₂ with an oxide layer of 75% Na and 25% Mo", "family": "dipole layers between amorphous silica and largely crystalline hafnia", "design": {"dopant": "Na", "codopant": "Mo", "share": 25}, "added_cations_1e14_per_cm2": {"Mo": 1.81, "Na": 5.44}, "method": "Learned potentials made this structure. NEP89 quenched the two films, and PET-MAD relaxed them, and then, with every mass set to 25 u, melted the middle of the stack at 5000 K, held it at 3200 K for 4.5 ps, cooled it to 1400 K in 9 ps and then to 100 K, and relaxed it. r²SCAN at 500 eV (PAW, Γ point, dipole correction) then relaxed it for up to 12 steps, towards 0.12 eV/Å. Atoms tagged 0 stayed where the potentials put them, and those tagged 2 moved as one body. The undoped stacks' and crystalline oxides' values were calculated beforehand in the DFT code, with the same PAW files. A threshold shift is the vacuum step of a blank, which is the same stack with a layer of HfO₂, less this stack's.", "check_against_measurements": "This method missed its check: for six elements, differences between mean shifts were 0.32 V off, where 0.25 was allowed and predicting no change gives 0.44. That supports a large change's direction, and not its size. The other quantities are unchecked. No measured shift was compared for Mo. No measured shift was compared for Na.", "limits": "There is no silicon channel, gate metal or fixed charge, and the layer was put at the interface by hand. The potentials have no explicit long-range electrostatics. PET-MAD's energies favour large dipoles more than r²SCAN's do, so it probably exaggerates differences between layers. The slab's free faces can set its gap. The melt's height is fixed by an assumed volume for each oxide, which the added thickness mostly repeats.", "note": "This is one small glass. Its step scatters from glass to glass by 0.6 to 1.2 V, depending on the layer, so only the mean of many is a prediction. A state's shares are as the DFT code divides it among the atoms, and another division would give other shares.", "zero_of_the_shifts": "The blank only adds HfO₂ to HfO₂, which should shift nothing, yet its vacuum step lies 0.26 ± 0.05 V from that of the stack with no layer, for an unknown cause. So the zero of these shifts is unsure by about that much, and those from the blank were mostly more negative than the measured ones.", "threshold_shift_of_all_cells_V": {"mean": -1.388, "standard_error": 0.07, "cells": 127, "mean_from_the_stack_with_no_layer": -1.122}, "r2SCAN": {"vacuum_step_hafnia_less_silica_eV": 0.565, "slab_gap_eV": 1.666, "highest_filled_state_shares": {"O": 0.96, "Si": 0.0, "Hf": 0.04, "Mo": 0.0, "Na": 0.0}, "lowest_empty_state_shares": {"O": 0.37, "Si": 0.01, "Hf": 0.03, "Mo": 0.58, "Na": 0.01}, "threshold_shift_V": -2.187, "largest_force_left_eV_per_angstrom": 0.284, "dopants": {"Mo": {"effective_coordination_number": 4.49, "oxygen_bond_angstrom": 1.823, "share_of_its_oxygens_on_Si": 0.2, "share_of_its_oxygens_on_Hf": 0.8}, "Na": {"effective_coordination_number": 4.7, "oxygen_bond_angstrom": 2.402, "share_of_its_oxygens_on_Si": 0.45, "share_of_its_oxygens_on_Hf": 0.71}}, "Si_O_Si_bridges": 44, "oxygens_on_one_Si": 8, "O_O_bonds": 0}, "structure_from_the_learned_potentials": {"cell_angstrom": [10.5, 10.5, 29.0], "elements": "O Si O Si O O O Si Si Si Si O O O O O O O Si O O O O O O O O Si Si O O O Si Si Si Si O O O O O Si O Si Si O O Si O O O Si Si Si O O Si O O O O O O O O O O Si Si O O Si O O O O Hf O Hf O Hf O O O O O O O Hf O O O O Hf O Hf Hf Hf Hf Hf O O O O O O O O Hf Hf O O O O O O O O Hf Hf O O Hf O Hf O O Hf O Hf O Hf O O Hf O Hf O Hf Hf O Hf O O O O O Mo O Na O O Na Mo O O Na O Na Na Na", "tags": "11100011011101111000110011011101001011001111000111100000000100000100000112211211111112122112122122112222121111211122211212222222211211212212112211111111111111111", "positions_angstrom": [[8.407, 5.362, 10.502], [3.622, 2.143, 12.233], [6.95, 2.866, 10.097], [8.991, 2.382, 6.567], [5.299, 9.043, 7.466], [9.316, 6.219, 5.481], [2.822, 1.781, 16.188], [8.681, 0.692, 12.126], [4.609, 7.704, 8.049], [1.731, 4.214, 11.745], [6.532, 2.871, 11.677], [1.705, 9.892, 10.109], [9.418, 9.768, 7.828], [0.572, 3.187, 12.243], [5.437, 6.435, 11.793], [2.945, 7.382, 13.819], [4.285, 5.287, 9.716], [3.86, 3.095, 8.354], [1.38, 1.75, 6.926], [6.755, 5.609, 5.474], [3.026, 3.635, 12.562], [4.936, 7.779, 9.627], [10.026, 8.776, 5.48], [5.055, 3.831, 6.215], [6.638, 4.237, 12.63], [8.487, 0.861, 10.406], [8.08, 2.36, 7.921], [4.396, 6.615, 10.616], [2.124, 7.142, 12.467], [1.069, 8.376, 12.325], [10.437, 7.407, 7.679], [7.249, 1.661, 12.46], [5.292, 5.45, 6.147], [2.692, 6.386, 6.498], [2.534, 0.695, 9.626], [8.342, 5.941, 9.107], [7.475, 6.768, 13.187], [2.999, 7.181, 11.115], [0.071, 2.704, 6.839], [8.96, 0.892, 5.862], [2.017, 4.233, 10.111], [0.388, 2.235, 13.573], [1.388, 5.683, 12.364], [0.561, 9.403, 11.151], [9.948, 10.167, 6.33], [8.339, 5.241, 7.666], [8.464, 3.611, 5.648], [7.557, 1.571, 9.282], [10.25, 0.067, 11.834], [1.39, 0.912, 13.708], [5.003, 2.463, 11.53], [4.161, 2.634, 6.832], [5.199, 0.071, 7.981], [8.218, 5.172, 6.047], [0.951, 0.298, 6.328], [2.693, 2.35, 6.16], [10.4, 7.28, 6.048], [2.547, 5.174, 7.591], [3.906, 0.121, 8.959], [10.115, 8.495, 10.176], [8.208, 7.57, 8.948], [5.4, 6.366, 7.514], [3.919, 6.022, 5.464], [6.625, 0.3, 8.689], [1.715, 1.569, 8.489], [2.745, 1.505, 11.015], [4.995, 1.237, 6.855], [9.597, 8.398, 8.678], [3.162, 4.442, 8.919], [3.12, 7.67, 7.392], [1.366, 6.71, 5.646], [6.203, 5.778, 13.082], [5.247, 5.854, 14.403], [1.825, 9.765, 23.532], [1.826, 6.267, 23.536], [4.939, 7.994, 17.455], [0.979, 2.838, 16.97], [1.823, 2.765, 23.532], [7.188, 4.136, 17.467], [0.382, 5.994, 19.75], [1.029, 9.487, 18.135], [8.009, 5.186, 16.014], [0.794, 1.1, 18.079], [5.439, 6.231, 19.887], [3.786, 9.623, 15.13], [4.23, 4.517, 21.523], [6.15, 8.468, 15.038], [9.48, 4.523, 21.522], [2.976, 8.016, 23.108], [8.29, 0.19, 18.184], [2.994, 6.241, 19.374], [9.483, 8.015, 21.523], [2.753, 9.203, 18.874], [2.972, 1.016, 23.105], [6.751, 1.018, 21.719], [7.923, 8.429, 14.229], [0.39, 9.765, 22.003], [5.641, 6.267, 22.007], [4.214, 7.868, 19.424], [9.63, 1.208, 19.406], [9.476, 1.022, 21.52], [1.505, 4.517, 21.718], [9.516, 9.769, 23.471], [9.514, 2.77, 23.472], [2.87, 6.509, 16.425], [9.518, 6.267, 23.478], [8.329, 2.895, 18.759], [7.056, 2.602, 15.995], [9.084, 6.636, 16.92], [6.476, 9.241, 17.861], [6.755, 4.518, 21.717], [5.287, 2.919, 19.858], [0.206, 2.852, 19.884], [8.197, 10.414, 15.267], [4.226, 1.017, 21.522], [7.077, 6.267, 23.535], [4.267, 9.768, 23.48], [0.692, 3.063, 14.954], [4.349, 7.476, 15.371], [8.222, 1.018, 23.104], [9.528, 1.958, 16.595], [4.267, 6.264, 23.476], [8.226, 8.016, 23.107], [1.51, 8.016, 21.716], [2.972, 4.515, 23.106], [7.074, 2.769, 23.534], [6.757, 8.015, 21.718], [5.637, 2.768, 22.006], [7.076, 9.766, 23.533], [9.574, 4.538, 19.489], [0.017, 4.658, 17.458], [5.638, 9.766, 22.007], [0.451, 7.594, 17.486], [5.614, 9.453, 19.666], [0.387, 2.767, 22.003], [0.014, 9.876, 19.791], [8.224, 4.518, 23.106], [1.501, 1.016, 21.716], [1.664, 5.92, 17.984], [0.389, 6.268, 22.007], [8.148, 5.579, 18.568], [4.364, 4.551, 19.336], [4.232, 8.023, 21.525], [4.264, 2.766, 23.475], [7.967, 8.086, 17.455], [9.415, 7.543, 15.144], [9.383, 1.694, 13.395], [7.957, 1.097, 16.529], [5.313, 4.6, 17.568], [8.335, 3.702, 14.272], [8.002, 9.733, 12.664], [1.393, 10.002, 16.028], [3.962, 4.253, 15.778], [2.598, 0.443, 15.047], [2.494, 3.967, 17.919], [3.862, 1.282, 13.584], [1.093, 7.861, 15.143], [6.137, 0.425, 16.897], [5.874, 0.41, 14.204], [4.214, 0.958, 19.289], [7.353, 8.091, 11.08]]}, "structure_after_r2SCAN": {"cell_angstrom": [10.5, 10.5, 29.0], "elements": "O Si O Si O O O Si Si Si Si O O O O O O O Si O O O O O O O O Si Si O O O Si Si Si Si O O O O O Si O Si Si O O Si O O O Si Si Si O O Si O O O O O O O O O O Si Si O O Si O O O O Hf O Hf O Hf O O O O O O O Hf O O O O Hf O Hf Hf Hf Hf Hf O O O O O O O O Hf Hf O O O O O O O O Hf Hf O O Hf O Hf O O Hf O Hf O Hf O O Hf O Hf O Hf Hf O Hf O O O O O Mo O Na O O Na Mo O O Na O Na Na Na", "tags": "11100011011101111000110011011101001011001111000111100000000100000100000112211211111112122112122122112222121111211122211212222222211211212212112211111111111111111", "positions_angstrom": [[8.474, 5.32, 10.476], [3.587, 2.286, 12.188], [6.846, 2.858, 10.029], [8.991, 2.382, 6.567], [5.299, 9.043, 7.466], [9.316, 6.219, 5.481], [2.709, 1.743, 15.972], [8.587, 0.665, 12.024], [4.609, 7.704, 8.049], [1.569, 4.234, 11.648], [6.513, 2.934, 11.63], [1.719, 9.95, 10.13], [9.418, 9.768, 7.828], [0.384, 3.198, 12.005], [5.394, 6.362, 11.73], [3.003, 7.245, 13.52], [4.334, 5.258, 9.641], [3.86, 3.095, 8.354], [1.38, 1.75, 6.926], [6.755, 5.609, 5.474], [2.781, 3.66, 12.591], [4.944, 7.775, 9.624], [10.026, 8.776, 5.48], [5.055, 3.831, 6.215], [6.845, 4.282, 12.535], [8.508, 0.915, 10.331], [8.08, 2.36, 7.921], [4.378, 6.57, 10.559], [2.062, 7.091, 12.261], [1.118, 8.409, 12.258], [10.437, 7.407, 7.679], [7.087, 1.588, 12.303], [5.292, 5.45, 6.147], [2.692, 6.386, 6.498], [2.55, 0.724, 9.615], [8.342, 5.941, 9.107], [7.446, 6.869, 13.033], [2.9, 7.062, 10.883], [0.071, 2.704, 6.839], [8.96, 0.892, 5.862], [1.995, 4.246, 10.056], [0.298, 2.221, 13.334], [1.192, 5.712, 12.198], [0.553, 9.419, 11.119], [9.948, 10.167, 6.33], [8.339, 5.241, 7.666], [8.464, 3.611, 5.648], [7.525, 1.592, 9.257], [10.164, 0.024, 11.769], [1.4, 1.002, 13.346], [4.921, 2.909, 11.6], [4.161, 2.634, 6.832], [5.199, 0.071, 7.981], [8.218, 5.172, 6.047], [0.951, 0.298, 6.328], [2.693, 2.35, 6.16], [10.4, 7.28, 6.048], [2.547, 5.174, 7.591], [3.906, 0.121, 8.959], [10.186, 8.455, 10.133], [8.208, 7.57, 8.948], [5.4, 6.366, 7.514], [3.919, 6.022, 5.464], [6.625, 0.3, 8.689], [1.715, 1.569, 8.489], [2.84, 1.61, 10.92], [4.995, 1.237, 6.855], [9.597, 8.398, 8.678], [3.162, 4.442, 8.919], [3.12, 7.67, 7.392], [1.366, 6.71, 5.646], [6.281, 5.777, 12.986], [5.283, 5.785, 14.264], [1.722, 9.772, 23.006], [1.723, 6.275, 23.011], [4.966, 7.917, 17.035], [0.893, 2.844, 16.746], [1.72, 2.772, 23.007], [6.982, 4.284, 17.023], [0.215, 6.013, 19.29], [0.982, 9.486, 17.695], [7.907, 5.238, 15.548], [0.79, 1.051, 17.711], [5.346, 6.201, 19.363], [3.61, 9.594, 14.871], [4.127, 4.525, 20.997], [5.975, 8.593, 14.657], [9.376, 4.53, 20.996], [2.872, 8.023, 22.582], [8.088, 0.173, 17.836], [2.867, 6.286, 18.997], [9.38, 8.022, 20.998], [2.729, 9.2, 18.342], [2.869, 1.023, 22.58], [6.647, 1.025, 21.194], [7.909, 8.477, 14.177], [0.286, 9.773, 21.477], [5.537, 6.274, 21.482], [4.161, 7.848, 18.941], [9.525, 1.172, 18.896], [9.373, 1.029, 20.994], [1.402, 4.525, 21.192], [9.413, 9.777, 22.945], [9.411, 2.777, 22.947], [2.758, 6.565, 16.101], [9.414, 6.274, 22.953], [8.047, 3.025, 18.296], [6.958, 2.711, 15.579], [9.08, 6.599, 16.413], [6.438, 9.261, 17.343], [6.651, 4.526, 21.191], [5.193, 2.945, 19.317], [0.043, 2.897, 19.265], [8.086, 10.556, 14.978], [4.123, 1.024, 20.997], [6.974, 6.274, 23.01], [4.164, 9.775, 22.955], [0.56, 3.048, 14.713], [4.333, 7.426, 15.086], [8.118, 1.025, 22.579], [9.414, 1.985, 16.48], [4.164, 6.272, 22.95], [8.123, 8.024, 22.581], [1.406, 8.024, 21.191], [2.869, 4.522, 22.581], [6.97, 2.776, 23.008], [6.654, 8.023, 21.193], [5.533, 2.776, 21.481], [6.972, 9.773, 23.008], [9.363, 4.582, 18.989], [-0.114, 4.735, 17.007], [5.534, 9.773, 21.482], [0.363, 7.628, 17.077], [5.572, 9.432, 19.15], [0.284, 2.775, 21.478], [-0.107, 9.862, 19.303], [8.121, 4.525, 22.58], [1.398, 1.024, 21.19], [1.536, 5.96, 17.623], [0.286, 6.275, 21.481], [8.008, 5.744, 18.066], [4.186, 4.535, 18.851], [4.129, 8.03, 21.0], [4.16, 2.774, 22.949], [7.901, 8.184, 16.472], [9.524, 7.418, 14.65], [9.276, 1.707, 13.212], [7.781, 1.241, 16.219], [5.094, 4.672, 17.053], [8.596, 3.864, 13.992], [7.924, 9.712, 12.524], [1.162, 10.058, 15.595], [3.765, 4.21, 15.262], [2.5, 0.457, 14.771], [2.378, 3.998, 17.596], [3.871, 1.346, 13.457], [1.139, 7.877, 14.811], [5.974, 0.5, 16.546], [5.793, 0.316, 13.923], [4.282, 0.962, 18.705], [7.194, 8.125, 11.05]]}, "run_times": ["melt and quench of 2 cells with the learned potential PET-MAD, 64 runs (161 atoms): 1,928 to 7,036 s each on 4 vCPUs (AMD EPYC, Intel Xeon).", "r²SCAN relaxation, 127 runs (161 atoms): 103 to 718 s each on 16 vCPUs (AMD EPYC, Intel Xeon).", "HSE06 single point, 4 runs (161 atoms): 745 to 790 s each on 16 vCPUs (AMD EPYC, Intel Xeon)."]}